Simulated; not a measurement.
{"formula": "GaF3", "space_group": "R-3c", "property": "Bader charges", "method": {"name": "r²SCAN, with Bader's analysis of the density", "program": "our DFT code", "known_error": "In our tests on over 100 crystals, our DFT code's and VASP's mean charges of an element differed by 0.01 e in the median, and by about 0.3 e at most, in perchlorates, where our DFT code's match a calculation with all the electrons."}, "notes": ["A Bader charge is not an oxidation state: in a salt it's usually smaller, and in an alloy it also counts how the atoms share the space.", "Our own script averages the atoms' charges, and gives any maximum of the density on a bond between two like atoms of a non-metal or metalloid to those atoms.", "The remaining notes are on the crystal's structure and ground state.", "The gap of a halide in r²SCAN is typically 25 to 35% too narrow, by our tests."], "structure": {"cell": {"a": 4.937, "c": 13.103}, "sites": [["Ga", "6b", 0, 0, 0], ["F", "18e", 0.3807, 0, 0.25]], "relaxed_in": "r²SCAN", "starting_structure": "a measured one from the Crystallography Open Database"}, "values": {"mean_charges_e": {"Ga": 2.25, "F": -0.75}, "mean_basin_volumes_Å3": {"Ga": 6.4, "F": 13.2}}, "ground_state": {"method": "r²SCAN", "program": "our DFT code", "energy_above_hull_meV_per_atom": 0, "magnetic_order": "none"}, "run_times": {"this_property": ["Our DFT code, r²SCAN single point with Bader charges (8 atoms, 432 k-points): 9 s on 4 vCPUs (AMD EPYC)."]}}